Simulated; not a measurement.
{"material": "amorphous C₄₉H₄₀Si₁₁ at 1.890 g/cm³", "family": "covalent amorphous films", "design": {"base": "C", "second": "H", "second_percent": 40, "third": "Si", "third_percent": 11, "fourth": null, "fourth_percent": 0, "packing": 80}, "nominal_atomic_percent": {"C": 49.0, "H": 40.0, "Si": 11.0}, "method": "Learned potentials (NEPs) cooled 6 melts of about 140 atoms (starting temperature 4000 K) at 8.8 to 140 K/ps, at the design's density. Of several coolings of each, the amorphous one of lowest energy was annealed by the learned potential PET-MAD. The amorphous ones were 6 from NEP89. r²SCAN+rVV10 then relaxed each glass's atoms at 0 K. Springs hindered gas molecules from forming while it was hot, and where there is Si they also hinder any O from bonding to C or H. The density is an input. So fast a quench leaves far more dangling bonds than a real film has, and the composition may really crystallise or unmix. VASP then calculated the cells in r²SCAN+rVV10 at one k-point, without spin. A cell counts as relaxed if no force is over 0.15 eV/Å. A learned potential proposes how the ions follow a strain or a field, and directions in which it slides are pinned. That can leave one cell's modulus a fifth too high. The moduli are Voigt's averages, an upper bound. Neighbours are counted within 0.4 Å of the sum of their covalent radii but not across four-membered rings, and their means are over the atoms other than hydrogen. The mean bond length averages each kind of bond's median, and leaves out bonds to hydrogen. The formation energy is from the elements' crystals and molecules, whose runs had their own cutoff and k-meshes, with no correction. The electrons' responses are plain r²SCAN's. The spectrum is of independent electrons on a finer mesh, with the empty bands raised by HSE06's shift. The index is at 633 nm, from ε∞ in a finite field, with that spectrum's dispersion. A defect's absorption can pull a cell's index below √ε∞.", "check_against_measurements": {"summary": "Against measurements on deposited films, at their measured densities, this method's mean error, and its root-mean-square error in a change, were: Young's modulus 15% high and 31% (9 cases, and 4 with no value); index 31% high and 76% (10 cases, and 7 with no value); dielectric constant κ 4% low and 23% (13 cases, and 1 with no value). Over amorphous materials of all sorts, they were 1% high and 2% for 50 bond lengths, and 1% high and 13% for 53 coordination numbers. The index did no better than predicting no change. No formation energy or thermal conductivity was compared.", "properties": {"Young's modulus": {"bar": "missed, with an error in a change of 31%, against a bar of 22% and 143% for predicting no change", "least_change_taken_as_resolved": "37%"}, "dielectric constant κ": {"bar": "missed, with an error in a change of 23%, against a bar of 15% and 40% for predicting no change", "least_change_taken_as_resolved": "27%"}, "mean bond length": {"bar": "missed, with an error in a change of 2.7% among films, against a bar of 2% and 22% for predicting no change", "least_change_taken_as_resolved": "4%"}, "mean coordination number": {"bar": "missed, with an error in a change of 13% (15% among films), against a bar of 10% and 69% for predicting no change", "least_change_taken_as_resolved": "17%"}}, "failed": {"refractive index": "an error in a change of 76%, against a bar of 3.5% and 18% for predicting no change"}}, "caution": "Some of these results are doubtful; see the notes after them.", "density_g_per_cm3": {"mean": 1.89, "standard_error": 0.0, "cells": 6}, "youngs_modulus_gpa": {"mean": 104.263, "standard_error": 5.378, "cells": 6}, "mean_coordination": {"mean": 3.547, "standard_error": 0.02, "cells": 6}, "mean_bond_length_angstrom": {"mean": 1.669, "standard_error": 0.007, "cells": 6}, "formation_energy_ev_per_atom": {"mean": 0.137, "standard_error": 0.008, "cells": 6}, "pressure_gpa": {"mean": 3.717, "standard_error": 0.432, "cells": 6}, "reuss_lower_bound_on_youngs_modulus_gpa": 93.277, "neighbours": {"C": {"C": {"number": 2.151, "median_distance_angstrom": 1.461}, "H": {"number": 0.769, "median_distance_angstrom": 1.092}, "Si": {"number": 0.535, "median_distance_angstrom": 1.892}}, "H": {"C": {"number": 0.94, "median_distance_angstrom": 1.092}, "Si": {"number": 0.06, "median_distance_angstrom": 1.48}}, "Si": {"C": {"number": 2.391, "median_distance_angstrom": 1.892}, "H": {"number": 0.217, "median_distance_angstrom": 1.48}, "Si": {"number": 1.348, "median_distance_angstrom": 2.359}}}, "notes_on_the_results": {"remarks": ["Cell 1 gave no response to a field. Its gap in r²SCAN is under 0.25 eV, which is too narrow for a finite field.", "Cell 2 gave no response to a field. Its gap in r²SCAN is under 0.25 eV, which is too narrow for a finite field.", "Cell 3 gave no response to a field. Its gap in r²SCAN is under 0.25 eV, which is too narrow for a finite field.", "The cells together hold free molecules, which a real film might lose: 2 CH4.", "HSE06's highest filled and lowest empty levels at Γ, which may be a defect's, lie 0.25, 0.49, 0.66, 1.10 eV apart in the cells. It puts the six levels on each side of the gap 0.57 eV further apart, on average, than r²SCAN does."]}, "run_times": ["melt and quenches on learned NEPs in LAMMPS, and an anneal on PET-MAD-S 1.6, 6 runs (139 to 141 atoms): 4,845 to 12,437 s each on 4 vCPUs (AMD EPYC, Intel Xeon).", "r²SCAN+rVV10 relaxation in VASP, 6 runs (139 to 141 atoms): 434 to 1,498 s each on 16 vCPUs (AMD EPYC, Intel Xeon).", "r²SCAN response to a field in VASP, with no result, 3 runs: 53 to 103 s each on 16 vCPUs (AMD EPYC, Intel Xeon).", "r²SCAN+rVV10 elastic constants in VASP, 6 runs (139 to 141 atoms): 594 to 1,380 s each on 16 vCPUs (AMD EPYC, Intel Xeon).", "HSE06 levels in VASP, 4 runs (139 to 141 atoms): 76 to 690 s each on 16 vCPUs (AMD EPYC, Intel Xeon).", "r²SCAN optical spectrum in VASP, 4 runs (139 to 141 atoms): 520 to 1,083 s each on 16 vCPUs (AMD EPYC).", "r²SCAN response to a field in VASP (139 atoms): 2,112 s on 16 vCPUs (AMD EPYC).", "r²SCAN+rVV10 force constants in VASP (139 atoms): 774 s on 16 vCPUs (AMD EPYC)."]}